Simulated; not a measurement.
{"material": "amorphous ZrSiO₄", "defect": "Bi in place of Zr", "method": "These results are calculated by density functional theory, in the hybrid HSE06 unless a key names another functional. The film is modelled by 6 periodic cells, with no surface, which were chosen from 8 for a low energy, a wide gap and few dangling bonds. First the learned potential PET-MAD-S 1.6 quenched them from the melt at about 70 K/ps, with springs to keep hot anions from pairing. r²SCAN then aged each by keeping whichever of over 100 local disturbances lowered it, and r²SCAN+rVV10 relaxed it to zero stress. Plain r²SCAN then relaxed its atoms once more. Each site is a random Zr atom of a cell. The film only relaxes about the defect, and isn't melted or annealed with it, so an impurity that was there during growth may be bonded otherwise. Our plane-wave PAW DFT code relaxed each charge at fixed volume and spin, first in r²SCAN (500 eV) from distorted starts and from the neighbouring charges' structures, and then in HSE06 (450 eV) from the best of those, at Γ. Spin–orbit coupling and zero-point motion are left out. Charged cells have Kumagai and Oba's correction, and vertical levels that of Gake et al., both in our own code, with the film's dielectric constants from perturbation theory in r²SCAN, at Γ in one to three of its cells.", "known_error": "In our tests, mostly on vacancies, H and main-group guests in oxides and nitrides, a site's thermodynamic level in HSE06 moved by 0.05 eV in VASP at the same structures (root mean square), by 0.2 in a cell four times as large, and by 0.2 with 60% more starts, which moved a mean of six sites by 0.1. Most hardly moved, and a few by 1 eV or more. Those starts moved HSE06's vertical levels by 0.4 eV, and formation energies in both HSE06 and r²SCAN by 0.2, apart from two sites in Si₃N₄. Where we compared them, HSE06's gaps of such cells lay from about 1.5 eV under measured ones (SiO₂ and AlN) to about 1 over (Nb₂O₅), so whether a level near an edge is in a real film's gap isn't settled.", "check_against_measurements": "In HSE06, eleven vertical levels in amorphous oxides were 0.9 eV from measured absorption, photoemission and detrapping energies (root mean square), which misses our bar of 0.6, though an absorption also has the attraction that these leave out. The error in a change was 1.2 eV, against 2.1 for predicting none. HSE06's thermodynamic levels in two silicate glasses failed against redox potentials in melts: under 80% of pairs were in order, and changes were worse than predicting none. A melt compensates each charge and these cells don't, and the errors follow the defect's charge, by about 1 eV for each unit.", "definitions": "A level is the Fermi level at which two relaxed charges are equal in energy, whatever barrier lies between them. A vertical level keeps the atoms of its first charge, and has no attraction between electron and hole. Each method's edges are its own highest filled and lowest empty levels of the same cell with nothing added. They can be tail states, and they and the film's own traps can lie on the miscoordinated atoms that a fast quench leaves. U is the level at which a charge gains an electron less that at which it loses one. It is given only at sites where every carrier is on or beside the defect, and the spin on the Bi changes in both steps with no bond between anions made or broken, so its mean needn't be the difference of the mean levels. A carrier counts as spread if under about half of it lies in a sphere of 15 atoms' volume. So small a cell can't hold a shallow, hydrogen-like state. A state with no unpaired electron is spin-restricted. Each method has its own state of each charge, which is the lowest that it found, except that one with a spread carrier has to be 0.7 eV lower to count, and one with a carrier trapped elsewhere 0.5 eV. Charges that weren't tried can be lower, as the film itself can trap further carriers. A bond is any contact within 0.45 Å of the covalent radii's sum that no third atom bridges at over 80°. Formation energies have the Fermi level at the method's own valence edge, and exchange atoms with rhombohedral Bi and ω-Zr. They leave out what the glass itself gained, where undoing the defect shows a gain. If the Bi held all the change, its formal valence would be the charge plus 4. An atom's spin or share is that in its Voronoi cell.", "charges_tried": ["+1", "0", "−1", "−2"], "site": "4 of 6", "place_angstrom": [6.68, 3.81, 5.23], "bonds_of_the_Zr_that_was_there_in_r2scan": "O at 1.98, O at 2.06, O at 2.10, O at 2.13, O at 2.13, O at 2.32, O at 2.83 Å", "the_host_cells_atoms_by_number_of_bonds_in_r2scan": {"O": {"2": 33, "3": 35, "4": 4}, "Si": {"4": 17, "5": 1}, "Zr": {"6": 12, "7": 6}}, "structure_before_relaxing_made_from_the_r2scan_host": {"lattice_angstrom": [[10.846, 0.21, 0.172], [0.213, 11.21, -0.001], [0.174, 0.002, 11.579]], "positions_angstrom": {"O1": [8.57, 2.97, 5.72], "O2": [5.64, 5.41, 5.76], "O3": [2.3, 5.78, 4.35], "O4": [2.47, 7.05, 11.01], "O5": [10.62, 5.9, 10.34], "O6": [0.46, 8.0, 5.78], "O7": [3.17, 10.49, 6.96], "O8": [10.67, 8.79, 9.89], "O9": [7.76, 0.84, 7.7], "O10": [6.37, 3.26, 7.26], "O11": [8.54, 9.72, 11.1], "O12": [6.51, 10.5, 3.13], "O13": [4.88, 1.15, 6.89], "O14": [5.99, 8.44, 1.15], "O15": [8.59, 6.03, 6.88], "O16": [7.96, 0.76, 4.34], "O17": [9.35, 3.87, 8.25], "O18": [7.89, 5.31, 4.38], "O19": [8.63, 9.18, 2.43], "O20": [5.11, 4.96, 3.17], "O21": [10.16, 7.31, 1.25], "O22": [7.58, 3.14, 3.2], "O23": [6.12, 10.3, 8.49], "O24": [3.49, 7.21, 6.15], "O25": [8.72, 9.7, 8.37], "O26": [3.63, 1.15, 0.22], "O27": [5.93, 10.76, 11.04], "O28": [5.2, 2.65, 4.39], "O29": [7.35, 4.81, 9.73], "O30": [5.32, 3.8, 11.09], "O31": [1.43, 4.14, 6.66], "O32": [4.11, 11.25, 4.72], "O33": [5.93, 7.72, 7.25], "O34": [2.47, 8.64, 8.59], "O35": [10.5, 1.64, 6.96], "O36": [5.76, 6.27, 11.53], "O37": [3.07, 11.15, 2.49], "O38": [9.95, 3.52, 11.6], "O39": [9.89, 1.64, 9.59], "O40": [2.86, 3.35, 3.25], "O41": [3.73, 10.82, 9.44], "O42": [1.37, 2.34, 8.55], "O43": [0.93, -0.23, 8.57], "O44": [7.2, 9.99, 6.17], "O45": [10.65, 5.83, 5.38], "O46": [9.45, 0.94, 0.59], "O47": [3.59, 8.78, 3.79], "O48": [9.92, 4.56, 2.79], "O49": [2.41, 6.13, 8.23], "O50": [8.32, 7.53, 9.67], "O51": [2.47, 1.77, 6.2], "O52": [6.78, 0.91, 1.2], "O53": [3.73, 3.32, 7.87], "O54": [5.7, 1.97, 9.26], "O55": [10.0, 10.4, 5.1], "O56": [10.48, 0.89, 3.0], "O57": [1.19, 0.58, 0.6], "O58": [5.08, 2.56, 1.94], "O59": [4.05, 6.93, 2.04], "O60": [4.88, 8.51, 9.91], "O61": [4.96, 5.71, 9.15], "O62": [3.18, 9.71, 0.42], "O63": [10.66, 6.79, 7.75], "O64": [10.86, 9.95, 1.33], "O65": [8.8, 7.97, 5.36], "O66": [7.84, 5.43, 1.69], "O67": [6.12, 7.45, 3.95], "O68": [1.23, 4.86, 1.47], "O69": [7.8, 2.2, 10.7], "O70": [1.63, 10.22, 4.55], "O71": [11.0, 8.53, 3.45], "O72": [11.0, 3.1, 4.73], "Si73": [10.66, 0.35, 1.49], "Si74": [2.9, 11.24, 0.87], "Si75": [9.88, 7.08, 6.23], "Si76": [3.12, 10.29, 3.84], "Si77": [0.23, 1.2, 8.3], "Si78": [0.4, 9.18, 4.62], "Si79": [2.58, 10.24, 8.44], "Si80": [9.07, 8.97, 9.78], "Si81": [10.16, 8.69, 2.05], "Si82": [5.18, 10.12, 9.76], "Si83": [7.49, 10.5, 7.68], "Si84": [3.55, 0.56, 6.19], "Si85": [9.39, 2.11, 11.12], "Si86": [8.33, 4.58, 2.99], "Si87": [2.26, 2.92, 7.33], "Si88": [5.08, 2.43, 7.86], "Si89": [4.44, 3.47, 3.1], "Si90": [5.85, 5.13, 10.37], "Zr91": [9.0, 5.82, 9.06], "Zr92": [5.59, 1.87, 11.45], "Zr93": [1.73, 6.25, 6.35], "Zr94": [6.93, 6.95, 5.8], "Zr95": [4.05, 6.89, 4.14], "Zr96": [7.11, 10.05, 0.98], "Zr97": [1.15, 4.36, 3.39], "Zr98": [10.35, 5.33, 0.81], "Zr99": [8.01, 9.9, 4.4], "Zr100": [7.82, 2.53, 8.68], "Zr101": [4.26, 7.27, 8.21], "Zr102": [1.16, 7.15, 9.56], "Zr103": [3.88, 7.88, 0.24], "Zr104": [9.87, 1.35, 4.86], "Zr105": [10.11, 4.05, 6.37], "Zr106": [6.4, 1.32, 3.09], "Zr107": [6.13, 6.57, 1.91], "Bi108": [6.68, 3.81, 5.23]}}, "gap_in_hse06_ev": 5.34, "gap_in_r2scan_ev": 4.04, "levels": [{"charges": "+1/0", "above_valence_edge_in_hse06_ev": 1.57, "below_conduction_edge_in_hse06_ev": 3.77, "above_valence_edge_in_r2scan_ev": 0.72}, {"charges": "0/−1", "above_valence_edge_in_hse06_ev": 1.24, "below_conduction_edge_in_hse06_ev": 4.1, "above_valence_edge_in_r2scan_ev": 0.62}, {"charges": "−1/−2", "above_valence_edge_in_hse06_ev": 4.59, "below_conduction_edge_in_hse06_ev": 0.75, "above_valence_edge_in_r2scan_ev": 3.83}, {"charges": "+1/−1", "above_valence_edge_in_hse06_ev": 1.41, "below_conduction_edge_in_hse06_ev": 3.93, "above_valence_edge_in_r2scan_ev": 0.67}], "vertical_levels": [{"from_charge": "+1", "to_charge": "0", "above_valence_edge_in_hse06_ev": 3.38, "below_conduction_edge_in_hse06_ev": 1.96}, {"from_charge": "0", "to_charge": "+1", "above_valence_edge_in_hse06_ev": 0.14, "below_conduction_edge_in_hse06_ev": 5.2}, {"from_charge": "0", "to_charge": "−1", "above_valence_edge_in_hse06_ev": 2.49, "below_conduction_edge_in_hse06_ev": 2.85}, {"from_charge": "−1", "to_charge": "0", "above_valence_edge_in_hse06_ev": 0.23, "below_conduction_edge_in_hse06_ev": 5.11}, {"from_charge": "−2", "to_charge": "−1", "above_valence_edge_in_hse06_ev": 2.65, "below_conduction_edge_in_hse06_ev": 2.69}], "u_by_charge_in_hse06_ev": {"0": -0.33, "−1": 3.35}, "states_in_hse06": [{"charge": "+1", "unpaired_electrons": 0, "lowest_of_the_charges_tried_at_fermi_levels": "below 1.41 eV", "formation_energy_in_r2scan_ev": 7.93, "correction_included_in_hse06_ev": 0.16, "bonds_of_the_added_Bi": "O at 1.97, O at 1.98, O at 2.09, O at 2.10, O at 2.11, O at 2.51 Å", "other_minima": [{"uncorrected_energy_over_this_in_hse06_ev": 0.08, "unpaired_electrons": 0}], "unpaired_electrons_tried_in_either_method": [0], "starts": {"HSE06": 2, "r²SCAN": 20}, "largest_force_ev_per_angstrom": 0.019, "relaxed_positions_of_atoms_that_moved_over_0.15_angstrom": {"O1": [8.42, 3.24, 5.56], "O2": [5.43, 5.69, 5.84], "O3": [2.1, 5.76, 4.28], "O6": [0.83, 8.05, 5.77], "O9": [7.67, 0.89, 7.59], "O10": [6.3, 3.37, 7.36], "O12": [6.72, 10.62, 3.16], "O14": [6.1, 8.38, 1.29], "O15": [7.98, 5.99, 6.77], "O16": [8.35, 0.74, 4.29], "O17": [9.22, 3.9, 8.11], "O18": [7.58, 5.37, 3.93], "O20": [4.98, 5.06, 3.15], "O21": [10.31, 7.21, 1.26], "O22": [7.98, 3.01, 2.74], "O24": [3.36, 6.99, 6.21], "O28": [5.56, 2.86, 4.43], "O33": [5.55, 7.99, 7.34], "O40": [3.0, 3.27, 3.41], "O44": [7.2, 9.84, 6.16], "O45": [10.36, 5.61, 5.45], "O46": [9.54, 0.81, 0.39], "O47": [3.28, 8.81, 3.94], "O48": [10.0, 4.71, 2.77], "O49": [2.09, 6.19, 8.27], "O50": [8.23, 7.54, 9.54], "O55": [10.07, 10.21, 5.13], "O56": [10.67, 0.69, 2.7], "O57": [1.3, 0.38, 0.32], "O58": [5.21, 2.56, 2.04], "O61": [4.86, 5.73, 9.29], "O62": [3.4, 9.67, 0.47], "O63": [10.24, 6.76, 7.61], "O64": [10.91, 9.77, 1.12], "O66": [7.91, 5.45, 1.47], "O67": [5.91, 7.58, 4.05], "O68": [1.33, 4.62, 1.38], "O70": [1.5, 10.48, 4.52], "O71": [11.17, 8.55, 3.39], "O72": [11.03, 2.91, 4.58], "Si73": [10.77, 0.16, 1.18], "Si75": [9.39, 6.69, 6.2], "Si78": [0.54, 9.1, 4.63], "Si86": [8.39, 4.55, 2.74], "Zr93": [1.51, 6.26, 6.32], "Zr94": [6.64, 7.47, 5.92], "Zr95": [3.86, 6.91, 4.12], "Zr97": [1.24, 4.22, 3.29], "Zr99": [8.15, 9.93, 4.36], "Zr101": [4.03, 7.21, 8.3], "Zr102": [1.1, 7.21, 9.71], "Zr104": [10.35, 0.99, 4.56], "Zr105": [10.2, 3.68, 6.33], "Zr106": [6.76, 1.49, 3.05], "Zr107": [6.19, 6.53, 2.07], "Bi108": [6.72, 4.25, 5.49]}}, {"charge": "0", "unpaired_electrons": 1, "carriers": "on or beside the defect", "formation_energy_in_r2scan_ev": 8.65, "bonds_of_the_added_Bi": "O at 2.08, O at 2.17, O at 2.19, O at 2.19, O at 2.23 Å", "atoms_with_most_spin": [{"atom": "Bi108", "spin": 0.21}, {"atom": "O2", "spin": 0.2, "from_the_added_atom_angstrom": 2.1, "bonds": "Zr at 2.05, Bi at 2.08, Zr at 2.67 Å"}, {"atom": "O28", "spin": 0.18, "from_the_added_atom_angstrom": 2.2, "bonds": "Si at 1.70, Bi at 2.19, Zr at 2.19 Å"}, {"atom": "O1", "spin": 0.15, "from_the_added_atom_angstrom": 2.2, "bonds": "Zr at 1.99, Zr at 2.21, Bi at 2.23 Å"}], "other_minima": [{"uncorrected_energy_over_this_in_hse06_ev": 0.06, "unpaired_electrons": 1}], "unpaired_electrons_tried_in_either_method": [1], "starts": {"HSE06": 2, "r²SCAN": 22}, "largest_force_ev_per_angstrom": 0.041, "relaxed_positions_of_atoms_that_moved_over_0.15_angstrom": {"O10": [6.37, 3.31, 7.45], "O15": [8.44, 6.22, 6.98], "O22": [7.76, 3.11, 3.02], "O28": [5.19, 2.57, 4.25], "O30": [5.25, 3.74, 10.93], "O33": [5.79, 7.81, 7.12], "O40": [2.89, 3.29, 3.1], "O45": [10.55, 5.77, 5.52], "O54": [5.73, 1.82, 9.29], "O58": [5.21, 2.65, 1.83], "Zr105": [10.23, 3.92, 6.39], "Zr106": [6.56, 1.41, 2.98]}}, {"charge": "−1", "unpaired_electrons": 0, "carriers": "on or beside the defect", "lowest_of_the_charges_tried_at_fermi_levels": "above 1.41 eV and below 4.59 eV", "formation_energy_in_r2scan_ev": 9.27, "correction_included_in_hse06_ev": 0.06, "bonds_of_the_added_Bi": "O at 2.16, O at 2.23, O at 2.30, O at 2.31, O at 2.47 Å", "other_minima": [{"uncorrected_energy_over_this_in_hse06_ev": 0.06, "unpaired_electrons": 0}], "unpaired_electrons_tried_in_either_method": [0, 2], "starts": {"HSE06": 3, "r²SCAN": 41}, "largest_force_ev_per_angstrom": 0.022, "relaxed_positions_of_atoms_that_moved_over_0.15_angstrom": {"O1": [8.78, 2.86, 5.58], "O2": [5.38, 5.56, 5.67], "O3": [2.23, 5.64, 4.34], "O10": [6.33, 3.39, 7.56], "O13": [4.95, 1.27, 6.8], "O15": [8.39, 6.29, 7.01], "O16": [8.07, 0.75, 4.19], "O22": [7.73, 3.12, 3.03], "O24": [3.31, 7.19, 6.11], "O26": [3.75, 1.05, 0.43], "O28": [5.06, 2.43, 4.03], "O30": [5.22, 3.69, 10.76], "O33": [5.75, 7.84, 7.05], "O36": [5.65, 6.13, 11.55], "O37": [2.95, 11.0, 2.56], "O40": [2.89, 3.31, 2.82], "O45": [10.5, 5.78, 5.54], "O54": [5.7, 1.71, 9.27], "O58": [5.34, 2.76, 1.66], "O70": [1.64, 10.11, 4.66], "O72": [11.18, 3.04, 4.67], "Si89": [4.47, 3.42, 2.84], "Zr97": [1.22, 4.26, 3.24], "Zr105": [10.22, 3.88, 6.34], "Zr106": [6.56, 1.42, 2.94], "Bi108": [6.49, 3.74, 5.29]}}, {"charge": "−2", "unpaired_electrons": 1, "carriers": "on or beside the defect", "lowest_of_the_charges_tried_at_fermi_levels": "above 4.59 eV", "formation_energy_in_r2scan_ev": 13.1, "correction_included_in_hse06_ev": 0.41, "bonds_of_the_added_Bi": "O at 2.28, O at 2.35, O at 2.48, O at 2.56, O at 2.58 Å", "atoms_with_most_spin": [{"atom": "Bi108", "spin": 0.56}], "other_minima": [{"uncorrected_energy_over_this_in_hse06_ev": 0.33, "unpaired_electrons": 1, "carriers": "some trapped elsewhere in the film"}], "unpaired_electrons_tried_in_either_method": [1], "starts": {"HSE06": 3, "r²SCAN": 43}, "largest_force_ev_per_angstrom": 0.029, "relaxed_positions_of_atoms_that_moved_over_0.15_angstrom": {"O1": [8.45, 2.83, 6.04], "O2": [5.93, 6.33, 4.53], "O3": [1.97, 5.67, 4.18], "O4": [2.7, 7.03, 10.9], "O6": [0.48, 8.14, 5.83], "O7": [3.0, 10.62, 6.96], "O8": [10.77, 8.93, 10.03], "O9": [7.87, 0.62, 7.66], "O10": [6.38, 3.08, 7.77], "O11": [8.53, 10.13, 10.76], "O12": [7.11, 10.77, 2.67], "O14": [6.1, 8.71, 1.06], "O15": [8.44, 6.61, 7.13], "O16": [7.8, 0.8, 4.54], "O17": [9.49, 4.13, 8.07], "O18": [8.34, 5.01, 4.7], "O19": [8.49, 8.44, 2.65], "O20": [4.35, 4.43, 4.01], "O21": [10.42, 7.32, 1.18], "O22": [7.92, 3.12, 2.94], "O24": [3.48, 6.71, 6.15], "O25": [8.78, 9.43, 8.24], "O26": [3.35, 1.09, 0.44], "O27": [5.74, 10.84, 10.99], "O28": [5.07, 1.97, 4.22], "O29": [7.47, 5.06, 9.84], "O31": [1.36, 4.1, 6.46], "O32": [4.23, 10.84, 4.85], "O33": [5.63, 7.79, 7.27], "O36": [5.81, 6.41, 11.47], "O37": [3.21, 10.87, 2.6], "O38": [9.81, 3.69, 11.55], "O39": [10.15, 1.87, 9.55], "O40": [2.57, 2.76, 3.16], "O42": [1.62, 2.22, 8.29], "O44": [7.17, 9.78, 6.21], "O45": [10.52, 6.08, 5.62], "O46": [9.46, 1.14, 0.48], "O47": [3.38, 8.46, 3.94], "O48": [10.0, 4.78, 2.67], "O49": [2.27, 6.06, 8.29], "O50": [8.51, 7.61, 10.02], "O51": [2.57, 1.76, 5.88], "O52": [6.64, 1.21, 0.89], "O53": [3.79, 3.41, 7.47], "O54": [4.8, 1.83, 9.47], "O56": [10.22, 0.98, 3.01], "O57": [1.04, 0.06, 0.85], "O58": [5.0, 2.76, 1.95], "O59": [4.54, 6.91, 2.21], "O62": [3.26, 9.54, 0.47], "O63": [10.69, 7.05, 7.89], "O64": [9.99, 10.04, 1.48], "O65": [8.88, 8.15, 5.35], "O66": [7.63, 5.7, 2.21], "O67": [6.48, 8.6, 4.13], "O68": [1.38, 4.6, 1.3], "O69": [7.89, 2.28, 10.25], "O72": [10.74, 3.15, 4.65], "Si73": [10.39, 0.34, 1.55], "Si74": [2.85, 10.99, 1.02], "Si75": [9.84, 7.38, 6.43], "Si76": [3.15, 10.03, 3.95], "Si81": [10.03, 8.54, 2.13], "Si83": [7.54, 10.33, 7.68], "Si85": [9.34, 2.27, 10.96], "Si86": [8.44, 4.64, 3.1], "Si87": [2.32, 2.91, 7.01], "Si88": [4.95, 2.35, 8.0], "Si89": [4.16, 2.97, 3.31], "Zr92": [5.21, 1.96, 11.45], "Zr93": [1.59, 6.19, 6.41], "Zr94": [6.9, 7.54, 5.9], "Zr95": [3.85, 6.5, 4.09], "Zr96": [7.1, 10.39, 0.65], "Zr97": [1.16, 4.11, 3.22], "Zr98": [10.56, 5.32, 0.7], "Zr100": [8.23, 2.43, 8.22], "Zr101": [4.13, 7.11, 8.31], "Zr103": [4.16, 7.74, 0.28], "Zr104": [9.66, 1.36, 4.94], "Zr105": [9.88, 4.23, 6.1], "Zr106": [6.61, 1.61, 2.91], "Zr107": [6.56, 7.36, 2.49], "Bi108": [6.35, 4.22, 5.47]}}]}